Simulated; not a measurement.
{"formula": "TbNiAl2", "space_group": "Cmcm", "property": "surface energy and work function", "of": {"face": "(1 0 0)", "termination": "TbNiAl2, with TbNiAl2 at 2.01 Å beneath it as cut"}, "method": {"name": "r²SCAN on a slab", "program": "our DFT code", "known_error": "In our r²SCAN tests, work functions were 0.2 eV too low on average and up to 0.7 (37 faces of 16 crystals), and five elements' mean surface energies within 21% of measurement; compounds' are untested."}, "notes": ["The slab has no spin, so any moment that Ni would take up at the face is left out.", "The surface stress is rough: in our test on one face of a metal, it went from 0.8 to 1.9 N/m with the mesh and the thickness.", "The cut breaks 22.7 Tb–Al (3.09 to 3.32 Å), 11.3 Ni–Al (2.48 Å), 5.7 Al–Al (2.81 Å) and 5.7 Tb–Ni (3.07 Å) bonds per nm², for the two new faces together.", "The slab is bare and stoichiometric. A learned potential (PET-OMat) chose its cut and starting positions, from which r²SCAN relaxed it. A reconstruction may have been missed, and no other thickness was tried.", "The remaining notes are on the crystal's structure and ground state.", "Tb is calculated as trivalent, with its 4f electrons held in the core, so their moment and levels are left out. Its PAW file is pslibrary's, regenerated with an added f projector that was set by agreement with VASP."], "structure": {"cell": {"a": 4.027, "b": 10.322, "c": 6.843}, "sites": [["Tb", "4c", 0, 0.0588, 0.25], ["Ni", "4c", 0, 0.7839, 0.25], ["Al", "8f", 0, 0.3378, 0.0554]], "relaxed_in": "r²SCAN", "starting_structure": "a calculated one from the Materials Project", "slab": {"atoms": 48, "thickness_A": 12.1, "surface_cell": {"a": 6.84, "b": 10.32, "gamma": 90.0}}}, "values": {"surface_energy_J_per_m2": 1.79, "work_function_eV": 4.17, "tensile_surface_stress_averaged_over_directions_N_per_m": 2.0, "outer_atoms_move_out_from_slab_middle_A": {"Tb": -0.05, "Al": 0.01, "Ni": -0.08}}, "ground_state": {"method": "r²SCAN", "program": "our DFT code", "energy_above_hull_meV_per_atom": 0, "magnetic_order_without_4f_moments": "none"}, "run_times": {"this_property": ["The learned potential PET-OMat, first guess at the structure, which DFT may not use (8 atoms): 7 s on 4 vCPUs (AMD EPYC).", "The learned potential PET-OMat, screening and relaxations of candidate slabs, 3 runs (at most 112 atoms): from 22 s (1 face) to 2.3 min (14 faces) on 16 vCPUs, summing to 3.0 min.", "Our DFT code, r²SCAN relaxation in a fixed cell, 3 runs (cell with vacuum): from 20 s (16 atoms, 81 k-points, 4 steps) to 60 s (48 atoms, 24 k-points, 6 steps) on 16 vCPUs (AMD EPYC), summing to 1.8 min.", "Our DFT code, r²SCAN single point, 6 runs: from 20 s (8 atoms, 1,456 k-points) to 71 s (48 atoms, 48 k-points, cell with vacuum) on 16 vCPUs (AMD EPYC), summing to 3.6 min.", "Together these used 2.2 vCPU-hours.", "These runs were for 3 cuts of its faces together."]}}